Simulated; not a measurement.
{"formula": "Ba2CaBi2", "space_group": "Cmc2_1", "property": "point defect", "of": {"defect": "interstitial H"}, "method": {"name": "HSE06 supercell at one k-point, with the atoms held where r²SCAN+rVV10 left them after a search in PBEsol, and corrected for its size", "program": "VASP 6.6.1, with our DFT code for the band gap and the permittivities, and pydefect 0.10.1 for the correction", "known_error": "Hydrogen's levels were 0.09 eV from measured ones on average in eight semiconductors."}, "notes": ["Charges from +1 to −1 were calculated, in a supercell of 50 atoms whose images lie 13.2 Å apart. There, at one mean-value k-point, away from Γ, VASP relaxed twelve defect structures with PBEsol, and then, with r²SCAN+rVV10, the best at each charge that the defect held. A relaxation stops, often at its first step in the second functional, once it is predicted to gain under 4 meV more in the first or 8 meV in the second, and that gain is counted. One that runs out of steps may have up to 50 meV left. The size correction (after Kumagai and Oba) uses a static permittivity of 14.4 to 15.3 by axis.", "Only its likeliest places were calculated, so a lower one may have been missed. Only the nearest neighbours are listed, so longer bonds may be left out.", "The remaining notes are on the crystal's structure and ground state.", "Without spin–orbit coupling, the gap in r²SCAN+rVV10 of a compound of Pb, Bi or Po can be far wider than the real one, as it is in PbTe and Bi₂Te₃.", "With spin–orbit coupling a gap in r²SCAN+rVV10 is usually too narrow, so it needn't be nearer the real one than the gap without."], "structure": {"cell": {"a": 5.169, "b": 19.292, "c": 8.694}, "sites": [["Ba", "4a", 0, 0.0361, 0], ["Ba", "4a", 0, 0.2018, 0.3338], ["Ca", "4a", 0, 0.404, 0.1521], ["Bi", "4a", 0, 0.1762, 0.7428], ["Bi", "4a", 0, 0.438, 0.7903]], "relaxed_in": "r²SCAN+rVV10", "starting_structure": "a calculated one from the Alexandria database"}, "values": {"host_band_gap_eV": 1.36, "stable_charges": [1, -1], "transition_levels": [{"charges": "+1/-1", "above_valence_band_eV": 0.47, "below_conduction_band_eV": 0.9}]}, "ground_state": {"method": "r²SCAN+rVV10", "program": "our DFT code", "energy_above_hull_meV_per_atom": 1, "magnetic_order": "none"}, "notes_on_the_results": {"notes": ["VASP then ran HSE06 on four of the defect's structures and on the perfect cell, with the atoms held. Those are the states that were stable in r²SCAN or might become so, and the hybrid hasn't tested any other charge. The valence-band top is the perfect cell's highest level, moved by r²SCAN's step from its k-point to the true top, and the gap of 1.4 eV is HSE06's by our DFT code. These values leave out spin–orbit coupling, which narrows the ground state's gap by 0.37 eV.", "As the Fermi level rises through the gap, the defect's charge goes from +1 to −1. (+1/−1) lies 0.47 eV above the valence-band top and 0.90 eV below the conduction-band bottom. It takes more than one electron at once (negative U), and there the charge 0 lies 0.37 eV higher.", "Counting from the valence-band top, the study from r²SCAN+rVV10's energies, in the same gap, has (+1/−1) at 0.42 eV.", "At a charge of +1, it has 1 Bi at 1.94 Å. At a charge of −1, it has 1 Ca at 2.28 Å and 3 Ba at 2.71 to 2.88 Å."]}, "run_times": {"this_property": ["Our DFT code, r²SCAN single point, 2 runs (10 atoms): 14 s (24 k-points) and 33 s (120 k-points) on 4 vCPUs (AMD EPYC).", "Our DFT code, r²SCAN single point with band energies, 2 runs (10 atoms, 24 k-points): 16 s (bands at 8 k-points) and 36 s (bands at 49 k-points) on 4 vCPUs (AMD EPYC).", "Our DFT code, HSE06 single point with band energies (10 atoms, 48 k-points, bands at 1 k-point): 1.8 min on 32 vCPUs (AMD EPYC).", "Our DFT code, r²SCAN single point with band energies (10 atoms, 48 k-points, bands at 4 k-points): 19 s on 4 vCPUs (AMD EPYC).", "Our DFT code, r²SCAN DFPT Γ-point phonons, permittivity and Born charges with their ground state (10 atoms, 48 k-points, 324-point k-mesh for the density and further k-points of its own for the field's response): 2.6 min on 16 vCPUs (AMD EPYC).", "pydefect, finite-size charge corrections, 17 runs: 2 to 4 s each on 4 vCPUs, summing to 38 s.", "Its runs, timed or not, include those on the perfect crystal, and the semilocal search for the defect's structures."]}}